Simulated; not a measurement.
{"series": "The ions of MoCl(CO)ₙ, in the gas", "what_changes": "the number of CO ligands, n", "about": "These values are gathered from the members' own records, and the series may have further members that aren't given here. A pair of members is compared in the methods that have both. The methods disagree on it if two put it in opposite orders, each by more than any stated margin, and it's otherwise too close to tell if one is within that margin. Signs are counted likewise. A percentage is null where the mean size is within the margin. Agreement between methods doesn't show that they're right.", "quantities": [{"quantity": "the vertical ionisation energy, in eV", "methods_and_checks": ["Single points in PySCF, in a triple-zeta basis with diffuse functions (quadruple zeta for CCSD(T)), on ωB97X-D3(BJ) structures, with a shared spin–orbit shift and, unless the value is vertical, zero-point energy. A member may never have been made. The check that follows covers only the members that are marked as within it. On 24 measured vertical ionisation energies of transition metals' compounds (d⁰ and d¹⁰ halides and oxides, metallocenes and two carbonyls), ωB97M-V is off by a mean of 0.22 eV (2.3%), which passes the limit of 5% that was set beforehand, as do its trends."], "members": [{"member": "MoCl", "ωB97M-V": 8.03, "PBE0-D3(BJ)": 8.19, "r²SCAN-D4": 8.35, "B2GP-PLYP-D3(BJ)": 8.07, "CCSD(T)": 8.17}, {"member": "MoCl(CO)", "ωB97M-V": 8.35, "PBE0-D3(BJ)": 8.52, "r²SCAN-D4": 8.68, "B2GP-PLYP-D3(BJ)": 8.43, "CCSD(T)": 8.52}, {"member": "MoCl(CO)2", "note": "The methods disagree on the spin of MoCl(CO)2: the doublet is lower in B2GP-PLYP-D3(BJ), by up to 0.02 eV. The relaxed MoCl(CO)2 is taken as the quartet in every method.", "ωB97M-V": 8.42, "PBE0-D3(BJ)": 8.5, "r²SCAN-D4": 8.49, "B2GP-PLYP-D3(BJ)": 8.53, "CCSD(T)": 8.44}, {"member": "MoCl(CO)3", "ωB97M-V": 8.68, "PBE0-D3(BJ)": 8.78, "r²SCAN-D4": 8.76, "B2GP-PLYP-D3(BJ)": 8.89, "CCSD(T)": 8.79}, {"member": "MoCl(CO)4", "ωB97M-V": 8.36, "PBE0-D3(BJ)": 8.49, "r²SCAN-D4": 8.51, "B2GP-PLYP-D3(BJ)": 8.56}, {"member": "MoCl(CO)5", "ωB97M-V": 8.09, "PBE0-D3(BJ)": 8.25, "r²SCAN-D4": 8.28, "B2GP-PLYP-D3(BJ)": 8.29}], "agreement": {"margin": 0.05, "all methods": {"on_each_member's_sign": {"agree": 6, "disagree": 0}, "on_each_pair's_order": {"agree": 11, "disagree": 3, "too_close_to_tell": 1}}, "PBE0-D3(BJ) against ωB97M-V": {"on_each_member's_sign": {"agree": 6, "disagree": 0}, "on_each_pair's_order": {"agree": 12, "disagree": 0, "too_close_to_tell": 3}, "mean_difference": 0.133, "mean_absolute_difference_as_percent_of_the_mean_size": 1.6, "mean_absolute_difference_in_changes_between_members_as_percent_of_their_mean_size": 15.5}, "r²SCAN-D4 against ωB97M-V": {"on_each_member's_sign": {"agree": 6, "disagree": 0}, "on_each_pair's_order": {"agree": 11, "disagree": 2, "too_close_to_tell": 2}, "mean_difference": 0.19, "mean_absolute_difference_as_percent_of_the_mean_size": 2.3, "mean_absolute_difference_in_changes_between_members_as_percent_of_their_mean_size": 48.5}, "B2GP-PLYP-D3(BJ) against ωB97M-V": {"on_each_member's_sign": {"agree": 6, "disagree": 0}, "on_each_pair's_order": {"agree": 13, "disagree": 0, "too_close_to_tell": 2}, "mean_difference": 0.14, "mean_absolute_difference_as_percent_of_the_mean_size": 1.7, "mean_absolute_difference_in_changes_between_members_as_percent_of_their_mean_size": 30.6}, "CCSD(T) against ωB97M-V": {"on_each_member's_sign": {"agree": 4, "disagree": 0}, "on_each_pair's_order": {"agree": 5, "disagree": 1}, "mean_difference": 0.11, "mean_absolute_difference_as_percent_of_the_mean_size": 1.3, "mean_absolute_difference_in_changes_between_members_as_percent_of_their_mean_size": 23.8}}}, {"quantity": "the adiabatic ionisation energy, in eV", "methods_and_checks": ["Single points in PySCF, in a triple-zeta basis with diffuse functions (quadruple zeta for CCSD(T)), on ωB97X-D3(BJ) structures, with a shared spin–orbit shift and, unless the value is vertical, zero-point energy. A member may never have been made. Each ion has the lowest form that any start reached. Other isomers weren't searched for, and may lie lower. The check that follows covers only the members that are marked as within it. On 23 measured adiabatic ionisation energies of transition metals' compounds (small oxides, carbonyls, Cp compounds and three monofluorides), ωB97M-V is off by a mean of 0.22 eV (2.9%), which passes the limit of 5% that was set beforehand, as do its trends."], "members": [{"member": "MoCl", "ωB97M-V": 7.99, "PBE0-D3(BJ)": 8.14, "r²SCAN-D4": 8.31, "B2GP-PLYP-D3(BJ)": 8.03, "CCSD(T)": 8.14}, {"member": "MoCl(CO)", "ωB97M-V": 7.93, "PBE0-D3(BJ)": 8.08, "r²SCAN-D4": 8.16, "B2GP-PLYP-D3(BJ)": 7.97, "CCSD(T)": 8.05}, {"member": "MoCl(CO)2", "note": "The methods disagree on the spin of MoCl(CO)2: the doublet is lower in B2GP-PLYP-D3(BJ), by up to 0.02 eV. The relaxed MoCl(CO)2 is taken as the quartet in every method. The quintet of MoCl(CO)2⁺ lies too close to its triplet to be sure of its spin.", "ωB97M-V": 7.79, "PBE0-D3(BJ)": 7.92, "r²SCAN-D4": 7.91, "B2GP-PLYP-D3(BJ)": 7.87, "CCSD(T)": 7.92}, {"member": "MoCl(CO)3", "ωB97M-V": 8.14, "PBE0-D3(BJ)": 8.42, "r²SCAN-D4": 8.52, "B2GP-PLYP-D3(BJ)": 8.51, "CCSD(T)": 8.37}, {"member": "MoCl(CO)4", "note": "The methods disagree on the spin of MoCl(CO)4⁺: the triplet is lower in ωB97M-V, by up to 0.02 eV. The relaxed MoCl(CO)4⁺ is taken as the singlet in every method.", "ωB97M-V": 7.94, "PBE0-D3(BJ)": 8.01, "r²SCAN-D4": 8.07, "B2GP-PLYP-D3(BJ)": 8.0}, {"member": "MoCl(CO)5", "note": "ωB97M-V lies 0.31 eV outside the other functionals' range for this value, so the main value is unsure. In smaller compounds of transition metals where it did so, CCSD(T) usually lay towards the others.", "ωB97M-V": 7.66, "PBE0-D3(BJ)": 7.96, "r²SCAN-D4": 8.09, "B2GP-PLYP-D3(BJ)": 7.99}], "agreement": {"margin": 0.05, "all methods": {"on_each_member's_sign": {"agree": 6, "disagree": 0}, "on_each_pair's_order": {"agree": 9, "disagree": 1, "too_close_to_tell": 5}}, "PBE0-D3(BJ) against ωB97M-V": {"on_each_member's_sign": {"agree": 6, "disagree": 0}, "on_each_pair's_order": {"agree": 11, "disagree": 0, "too_close_to_tell": 4}, "mean_difference": 0.18, "mean_absolute_difference_as_percent_of_the_mean_size": 2.3, "mean_absolute_difference_in_changes_between_members_as_percent_of_their_mean_size": 53.2}, "r²SCAN-D4 against ωB97M-V": {"on_each_member's_sign": {"agree": 6, "disagree": 0}, "on_each_pair's_order": {"agree": 11, "disagree": 1, "too_close_to_tell": 3}, "mean_difference": 0.268, "mean_absolute_difference_as_percent_of_the_mean_size": 3.4, "mean_absolute_difference_in_changes_between_members_as_percent_of_their_mean_size": 79.4}, "B2GP-PLYP-D3(BJ) against ωB97M-V": {"on_each_member's_sign": {"agree": 6, "disagree": 0}, "on_each_pair's_order": {"agree": 9, "disagree": 1, "too_close_to_tell": 5}, "mean_difference": 0.153, "mean_absolute_difference_as_percent_of_the_mean_size": 1.9, "mean_absolute_difference_in_changes_between_members_as_percent_of_their_mean_size": 84.4}, "CCSD(T) against ωB97M-V": {"on_each_member's_sign": {"agree": 4, "disagree": 0}, "on_each_pair's_order": {"agree": 6, "disagree": 0}, "mean_difference": 0.157, "mean_absolute_difference_as_percent_of_the_mean_size": 2.0, "mean_absolute_difference_in_changes_between_members_as_percent_of_their_mean_size": 31.5}}}, {"quantity": "the adiabatic electron affinity, in eV", "methods_and_checks": ["Single points in PySCF, in a triple-zeta basis with diffuse functions (quadruple zeta for CCSD(T)), on ωB97X-D3(BJ) structures, with a shared spin–orbit shift and, unless the value is vertical, zero-point energy. A member may never have been made. Each ion has the lowest form that any start reached. Other isomers weren't searched for, and may lie lower. The check that follows covers only the members that are marked as within it. On 36 measured adiabatic electron affinities of transition metals' compounds (mostly oxides and carbonyls, with only two halides), ωB97M-V is off by a mean of 0.20 eV (9.8%), which passes the limit of 12% that was set beforehand, as do its trends."], "members": [{"member": "MoCl", "note": "The quintet of MoCl⁻ lies too close to its septet to be sure of its spin.", "ωB97M-V": 1.12, "PBE0-D3(BJ)": 1.14, "r²SCAN-D4": 1.17, "B2GP-PLYP-D3(BJ)": 1.08, "CCSD(T)": 1.23}, {"member": "MoCl(CO)", "ωB97M-V": 1.29, "PBE0-D3(BJ)": 1.44, "r²SCAN-D4": 1.48, "B2GP-PLYP-D3(BJ)": 1.31, "CCSD(T)": 1.47}, {"member": "MoCl(CO)2", "note": "The methods disagree on the spin of MoCl(CO)2: the doublet is lower in B2GP-PLYP-D3(BJ), by up to 0.02 eV. The relaxed MoCl(CO)2 is taken as the quartet in every method.", "ωB97M-V": 2.27, "PBE0-D3(BJ)": 2.45, "r²SCAN-D4": 2.54, "B2GP-PLYP-D3(BJ)": 2.69, "CCSD(T)": 2.57}, {"member": "MoCl(CO)3", "ωB97M-V": 3.22, "PBE0-D3(BJ)": 3.45, "r²SCAN-D4": 3.51, "B2GP-PLYP-D3(BJ)": 3.69, "CCSD(T)": 3.57}, {"member": "MoCl(CO)4", "ωB97M-V": 3.23, "PBE0-D3(BJ)": 3.5, "r²SCAN-D4": 3.59, "B2GP-PLYP-D3(BJ)": 3.71}, {"member": "MoCl(CO)5", "ωB97M-V": 3.19, "PBE0-D3(BJ)": 3.48, "r²SCAN-D4": 3.59, "B2GP-PLYP-D3(BJ)": 3.67}], "agreement": {"margin": 0.05, "all methods": {"on_each_member's_sign": {"agree": 6, "disagree": 0}, "on_each_pair's_order": {"agree": 12, "disagree": 0, "too_close_to_tell": 3}}, "PBE0-D3(BJ) against ωB97M-V": {"on_each_member's_sign": {"agree": 6, "disagree": 0}, "on_each_pair's_order": {"agree": 12, "disagree": 0, "too_close_to_tell": 3}, "mean_difference": 0.19, "mean_absolute_difference_as_percent_of_the_mean_size": 8.0, "mean_absolute_difference_in_changes_between_members_as_percent_of_their_mean_size": 10.2}, "r²SCAN-D4 against ωB97M-V": {"on_each_member's_sign": {"agree": 6, "disagree": 0}, "on_each_pair's_order": {"agree": 12, "disagree": 0, "too_close_to_tell": 3}, "mean_difference": 0.26, "mean_absolute_difference_as_percent_of_the_mean_size": 10.9, "mean_absolute_difference_in_changes_between_members_as_percent_of_their_mean_size": 13.2}, "B2GP-PLYP-D3(BJ) against ωB97M-V": {"on_each_member's_sign": {"agree": 6, "disagree": 0}, "on_each_pair's_order": {"agree": 12, "disagree": 0, "too_close_to_tell": 3}, "mean_difference": 0.305, "mean_absolute_difference_as_percent_of_the_mean_size": 13.3, "mean_absolute_difference_in_changes_between_members_as_percent_of_their_mean_size": 23.3}, "CCSD(T) against ωB97M-V": {"on_each_member's_sign": {"agree": 4, "disagree": 0}, "on_each_pair's_order": {"agree": 6, "disagree": 0}, "mean_difference": 0.235, "mean_absolute_difference_as_percent_of_the_mean_size": 11.9, "mean_absolute_difference_in_changes_between_members_as_percent_of_their_mean_size": 11.5}}}, {"quantity": "the peak of the total cross section for ionisation by electrons, in Å²", "methods_and_checks": ["The binary-encounter-Bethe (BEB) model, on PySCF's Hartree–Fock orbitals with its threshold moved to DFT's ionisation energy, or on G₀W₀'s levels from ωB97X-D3(BJ). Both have core potentials beyond Ne. On 1 measured peak cross section of a transition metal's compound, BEB on Hartree–Fock's levels is off by 0.30 Å² (2.0%), but that is too few to judge."], "members": [{"member": "MoCl", "BEB on Hartree–Fock's levels": 9.2, "BEB on G₀W₀'s levels": 10.6}, {"member": "MoCl(CO)", "BEB on Hartree–Fock's levels": 10.9, "BEB on G₀W₀'s levels": 12.6}, {"member": "MoCl(CO)2", "note": "The methods disagree on the spin of MoCl(CO)2: the doublet is lower in B2GP-PLYP-D3(BJ), by up to 0.02 eV. The relaxed MoCl(CO)2 is taken as the quartet in every method.", "BEB on Hartree–Fock's levels": 12.7, "BEB on G₀W₀'s levels": 15.1}, {"member": "MoCl(CO)3", "BEB on Hartree–Fock's levels": 15.0, "BEB on G₀W₀'s levels": 17.7}, {"member": "MoCl(CO)4", "BEB on Hartree–Fock's levels": 17.5, "BEB on G₀W₀'s levels": 20.9}, {"member": "MoCl(CO)5", "BEB on Hartree–Fock's levels": 20.1, "BEB on G₀W₀'s levels": 24.1}], "agreement": {"BEB on G₀W₀'s levels against BEB on Hartree–Fock's levels": {"on_each_member's_sign": {"agree": 6, "disagree": 0}, "on_each_pair's_order": {"agree": 15, "disagree": 0}, "mean_difference": 2.6, "mean_absolute_difference_as_percent_of_the_mean_size": 18.3, "mean_absolute_difference_in_changes_between_members_as_percent_of_their_mean_size": 24.0}}}, {"quantity": "the mean static electronic polarisability, in Å³", "methods_and_checks": ["ωB97M-V without its VV10 term, in PySCF, with all electrons in x2c-TZVPPall and diffuse functions. The polarisability is the electronic part alone, from the dipole in small static fields. The check that follows covers only the members that are marked as within it. On 16 measured polarisabilities (of hydrides, halides, three metallocenes and OsO4), ωB97M-V is off by a mean of 0.31 Å³ (3.6%), which passes the limit of 6% that was set beforehand, as do its trends."], "members": [{"member": "MoCl", "ωB97M-V": 10.2}, {"member": "MoCl(CO)", "ωB97M-V": 11.8}, {"member": "MoCl(CO)2", "note": "The methods disagree on the spin of MoCl(CO)2: the doublet is lower in B2GP-PLYP-D3(BJ), by up to 0.02 eV. The relaxed MoCl(CO)2 is taken as the quartet in every method.", "ωB97M-V": 13.5}, {"member": "MoCl(CO)3", "ωB97M-V": 15.5}, {"member": "MoCl(CO)4", "ωB97M-V": 18.5}, {"member": "MoCl(CO)5", "ωB97M-V": 20.5}]}]}